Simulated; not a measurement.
{"formula": "SrAmO4", "space_group": "Pbcm", "property": "refractive index and optical absorption", "method": {"name": "r²SCAN by independent particles, moved to HSE06's gap, without excitons, local fields, phonons or spin–orbit coupling", "program": "dft", "known_error": "We have no test on magnets, and in our tests on 54 other crystals with direct gaps over 1.2 eV, it missed the refractive index measured below the gap by 3% on average."}, "notes": ["Spin–orbit coupling, which is left out, splits a partly filled f shell, and may change the gap and this spectrum markedly.", "The onsets share the error of HSE06's gap. We have no test on such magnets, and in our tests on four magnetic dioxides of actinides HSE06 missed the measured gap by 0.3 eV on average.", "Coordinates of k are in the reciprocal axes of the conventional cell.", "The remaining notes are on the crystal's structure and ground state.", "Nearly all the compounds of Am from which the hull is built are copies of like elements' compounds, so a missing competing phase is likelier than usual.", "A partly filled 5f shell has several states in r²SCAN, and a calculation can end in one that is up to 0.1 eV per atom above the lowest, with another gap and another ranking of the magnetic orders. In our tests against measurement, r²SCAN bound trivalent americium too weakly, by about 0.8 eV for each Am atom, and tetravalent by 0.4. So it can make americium divalent where it really isn't.", "r²SCAN puts the filled 5f levels of americium too high and the empty ones too low, so the real gap may be much wider than r²SCAN's, as it was by 1.5 to 2 eV in our tests of three dioxides.", "r²SCAN can choose the wrong magnetic order, or give one to a crystal that really has none."], "caution": "Some of these results are doubtful; see the notes after them.", "values": {"refractive_index_at_long_wavelengths": 2.32, "electronic_permittivity": 5.38, "refractive_index_at_589_nm": 2.75, "refractive_index_at_589_nm_by_polarisation": {"along a": 2.45, "along b": 2.72, "along c": 3.07}, "birefringence_at_long_wavelengths": 0.111, "birefringence_at_589_nm": 0.62, "abbe_number": null, "onset_of_direct_absorption_at_1_per_μm_eV": 1.86, "onset_above_band_gap_eV": 0.2, "onset_of_direct_absorption_at_10_per_μm_eV": 2.05, "direct_absorption_at_589_nm_per_μm": 13, "efficiency_of_an_ideal_solar_cell_0.5_μm_thick_by_direct_absorption_percent": 22.7}, "structure": {"cell": {"a": 5.375, "b": 8.003, "c": 8.103}, "sites": [["Sr", "4d", 0.4661, 0.2019, 0.25], ["Am", "4a", 0, 0, 0], ["O", "4c", 0.172, 0.25, 0], ["O", "4d", 0.1369, 0.5432, 0.25], ["O", "8e", 0.3018, 0.5766, 0.579]], "relaxed_in": "r²SCAN", "starting_structure": "a guess, made by putting other elements into another crystal's structure, with its cell estimated from like compounds, by learned potentials and a fit to DFT's volumes"}, "ground_state": {"method": "r²SCAN", "program": "dft", "energy_above_hull_meV_per_atom": 26, "magnetic_order": "ferromagnetic"}, "notes_on_the_results": {"notes": ["Every transition is moved up by 1.42 eV, which makes the least direct gap 1.66 eV, as in HSE06. That is also its band gap.", "The transition across r²SCAN's least direct gap, at the zone-boundary point k = (0.5, 0, 0), is forbidden or nearly so: its Kane energy 2|p|²/m is under 0.01 eV. No transition at that point up to 3.0 eV higher has a mean Kane energy of 1 eV.", "The polarisations' onsets lie close together: their spread, from where one reaches 1 per μm to where all do, is 0.08 eV.", "Up to 9 eV, the mean ε₂, smoothed by 0.1 eV, has peaks of 3.4 at 2.2 eV, 2.6 at 3.6 eV, 4.4 at 5.4 eV and 3.5 at 8.3 eV.", "Light of 589 nm lies above the direct gap, so the index there is the real part of a complex one, which we haven't tested and which can change fast with the wavelength. The mean index doesn't rise from 656 nm to 486, where it is 2.82 and 2.07, so it has no Abbe number.", "Sunlight (AM1.5G) offers 23.7 mA/cm² above the band gap of 1.66 eV, of which a film 500 nm thick on a mirror, with no reflection at its front, absorbs 18.2. With only the radiative loss of a perfect absorber with that gap, a film's efficiency would be 22.7%. That is as uncertain as the absorption near the edge.", "The shift exceeds the gap that it corrects, so the strength of the absorption near the edge is uncertain. Where that absorption is strong, the index is uncertain too, even at long wavelengths. In a magnet one shift for all transitions is crude, and those within an ion's own shell, which colour many such crystals, are missing. With Am, spin–orbit coupling could lower the edge by anything from almost nothing to about 1.2 eV, and no value from this spectrum is corrected for that. If p, d or f levels of Am form a band edge, spin–orbit coupling mixes them, which can brighten a weak or forbidden transition, though not one that parity forbids. r²SCAN misplaces the f levels of Am, so the transitions from or to them are unreliable.", "The remaining notes are on the crystal's structure and ground state.", "The ground state's moments on americium are the spins alone, without the orbital moments that spin–orbit coupling brings. The real moments on americium, and their order, may be quite different, or they may vanish."]}, "run_times": {"this_property": ["HSE06 single point with band energies (24 atoms, 36 k-points, bands at 6 k-points, spin-polarised): 12 min on 16 vCPUs (Intel Xeon).", "PBEsol+U single point, 2 runs (24 atoms, 12 k-points, spin-polarised): 43 to 58 s each on 4 vCPUs (Intel Xeon).", "PBEsol+U search for the lowest filling of the orbitals (24 atoms, 12 k-points, spin-polarised, light settings): 6.8 min on 4 vCPUs (Intel Xeon).", "HSE06 single point (24 atoms, 36 k-points, spin-polarised): 8.9 min on 16 vCPUs (Intel Xeon).", "r²SCAN single point with independent-particle optics, 2 runs (24 atoms, 128 k-points, spin-polarised): 91 s (1 k-point for the optics, 96 empty bands) and 18 min (142 empty bands, k·p interpolation between the k-points) on 16 vCPUs (Intel Xeon).", "Together these used 11 vCPU-hours."]}}